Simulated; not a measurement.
{"formula": "Sr6AlMo3O14", "space_group": "C2", "property": "infrared spectrum", "method": {"name": "r²SCAN+U (U = 2.7 eV on Mo), from the harmonic vibrations at Γ and the Born charges, with those charges from Berry phases, and with the electronic permittivity in HSE06", "program": "dft", "known_error": "In our tests of r²SCAN on 200 measured infrared and Raman lines of 41 crystals, half of the frequencies were within 1.6% and nine in ten within 7%, soft ones worst, but no intensity was compared with a measurement; none of those tests was on a magnet."}, "notes": ["By symmetry, the optical modes are 27A + 42B, seen in both Raman and infrared spectra.", "Only a few kinds of bond are examined in naming a mode's motion, so it may also stretch others.", "The magnetic order has less symmetry than the atoms, and the modes are averaged over its domains, so any splitting that it causes is left out.", "The lines are at their harmonic, transverse frequencies. Stability away from Γ wasn't calculated. Intensities are areas, averaged over directions and for a mole of the formula as it's written. A relative one has the largest as 100. Brackets give the direction of the field that is absorbed. Only the main shares of the kinetic energy are given.", "The remaining notes are on the crystal's structure and ground state.", "The gap in r²SCAN+U may be too narrow, but a U on Mo or W can also open a gap in a crystal that is really a metal.", "r²SCAN+U can choose the wrong magnetic order, or give one to a crystal that really has none.", "With a U, an order of the d orbitals can distort a crystal far more than it really does."], "caution": "Some of these results are doubtful; see the notes after them.", "structure": {"cell": {"a": 5.559, "b": 20.547, "c": 5.56, "beta": 90.8}, "sites": [["Sr", "2a", 0, 0, 0], ["Sr", "2a", 0, 0.176, 0], ["Sr", "2a", 0, 0.3741, 0], ["Sr", "2b", 0, 0.5006, 0.5], ["Sr", "2b", 0, 0.6764, 0.5], ["Sr", "2b", 0, 0.8695, 0.5], ["Al", "2a", 0, 0.5836, 0], ["Mo", "2a", 0, 0.7769, 0], ["Mo", "2b", 0, 0.0853, 0.5], ["Mo", "2b", 0, 0.2803, 0.5], ["O", "2a", 0, 0.4913, 0], ["O", "2a", 0, 0.6787, 0], ["O", "2a", 0, 0.8782, 0], ["O", "2b", 0, 0.1782, 0.5], ["O", "2b", 0, 0.3815, 0.5], ["O", "2b", 0, 0.9912, 0.5], ["O", "4c", 0.2082, 0.7772, 0.7164], ["O", "4c", 0.2235, 0.2784, 0.795], ["O", "4c", 0.2431, 0.5865, 0.2461], ["O", "4c", 0.2489, 0.586, 0.7561]], "relaxed_in": "r²SCAN+U (U = 2.7 eV on Mo)", "starting_structure": "a guess, made by putting other elements into another crystal's structure, and relaxing or resizing it with learned potentials"}, "values": {"infrared_active_lines": 69, "strongest_line_cm-1": 628, "its_intensity_km_per_mol": 4150, "total_intensity_km_per_mol": 27246, "highest_polar_longitudinal_frequency_cm-1": 780, "lines": [{"frequency_cm-1": 57, "symmetry": "B (⊥ b)", "relative_intensity": 0, "raman_active": true, "kinetic_energy": "O 59%, Sr 40%"}, {"frequency_cm-1": 73, "symmetry": "B (⊥ b)", "relative_intensity": 0, "raman_active": true, "kinetic_energy": "Sr 59%, O 37%"}, {"frequency_cm-1": 87, "symmetry": "B (⊥ b)", "relative_intensity": 0, "raman_active": true, "kinetic_energy": "Sr 78%"}, {"frequency_cm-1": 91, "symmetry": "B (⊥ b)", "relative_intensity": 0, "raman_active": true, "kinetic_energy": "Sr 67%, O 18%"}, {"frequency_cm-1": 93, "symmetry": "B (⊥ b)", "relative_intensity": 0, "raman_active": true, "kinetic_energy": "Sr 83%"}, {"frequency_cm-1": 96, "symmetry": "B (⊥ b)", "relative_intensity": 2, "raman_active": true, "kinetic_energy": "Sr 81%"}, {"frequency_cm-1": 105, "symmetry": "B (⊥ b)", "relative_intensity": 2, "raman_active": true, "kinetic_energy": "Sr 68%, O 21%"}, {"frequency_cm-1": 107, "symmetry": "B (⊥ b)", "relative_intensity": 4, "raman_active": true, "kinetic_energy": "Sr 78%"}, {"frequency_cm-1": 113, "symmetry": "B (⊥ b)", "relative_intensity": 0, "raman_active": true, "kinetic_energy": "Sr 79%"}, {"frequency_cm-1": 116, "symmetry": "B (⊥ b)", "relative_intensity": 7, "raman_active": true, "kinetic_energy": "Sr 75%"}, {"frequency_cm-1": 123, "symmetry": "A (∥ b)", "relative_intensity": 0, "raman_active": true, "kinetic_energy": "Sr 97%"}, {"frequency_cm-1": 130, "symmetry": "B (⊥ b)", "relative_intensity": 7, "raman_active": true, "kinetic_energy": "Sr 68%, O 17%"}, {"frequency_cm-1": 132, "symmetry": "A (∥ b)", "relative_intensity": 0, "raman_active": true, "kinetic_energy": "O 75%, Sr 24%"}, {"frequency_cm-1": 133, "symmetry": "B (⊥ b)", "relative_intensity": 6, "raman_active": true, "kinetic_energy": "Sr 68%, O 19%"}, {"frequency_cm-1": 141, "symmetry": "A (∥ b)", "relative_intensity": 0, "raman_active": true, "kinetic_energy": "O 94%"}, {"frequency_cm-1": 146, "symmetry": "B (⊥ b)", "relative_intensity": 3, "raman_active": true, "kinetic_energy": "Sr 69%, O 27%"}, {"frequency_cm-1": 152, "symmetry": "A (∥ b)", "relative_intensity": 0, "raman_active": true, "kinetic_energy": "Sr 95%"}, {"frequency_cm-1": 161, "symmetry": "A (∥ b)", "relative_intensity": 1, "raman_active": true, "kinetic_energy": "Sr 87%"}, {"frequency_cm-1": 162, "symmetry": "B (⊥ b)", "relative_intensity": 11, "raman_active": true, "kinetic_energy": "O 45%, Sr 38%"}, {"frequency_cm-1": 165, "symmetry": "B (⊥ b)", "relative_intensity": 10, "raman_active": true, "kinetic_energy": "O 46%, Sr 34%, Mo 17%"}, {"frequency_cm-1": 169, "symmetry": "A (∥ b)", "relative_intensity": 6, "raman_active": true, "kinetic_energy": "Sr 62%, Mo 21%, O 17%"}, {"frequency_cm-1": 171, "symmetry": "B (⊥ b)", "relative_intensity": 4, "raman_active": true, "kinetic_energy": "O 64%, Sr 27%"}, {"frequency_cm-1": 179, "symmetry": "B (⊥ b)", "relative_intensity": 0, "raman_active": true, "kinetic_energy": "O 49%, Sr 40%"}, {"frequency_cm-1": 182, "symmetry": "A (∥ b)", "relative_intensity": 0, "raman_active": true, "kinetic_energy": "Sr 72%, Mo 15%"}, {"frequency_cm-1": 200, "symmetry": "A (∥ b)", "relative_intensity": 8, "raman_active": true, "kinetic_energy": "Sr 55%, O 25%, Mo 20%"}, {"frequency_cm-1": 211, "symmetry": "A (∥ b)", "relative_intensity": 0, "raman_active": true, "kinetic_energy": "Mo 53%, Sr 33%"}, {"frequency_cm-1": 215, "symmetry": "B (⊥ b)", "relative_intensity": 3, "raman_active": true, "kinetic_energy": "O 89%"}, {"frequency_cm-1": 221, "symmetry": "B (⊥ b)", "relative_intensity": 3, "raman_active": true, "kinetic_energy": "O 90%"}, {"frequency_cm-1": 224, "symmetry": "B (⊥ b)", "relative_intensity": 5, "raman_active": true, "kinetic_energy": "O 73%, Mo 16%"}, {"frequency_cm-1": 231, "symmetry": "A (∥ b)", "relative_intensity": 0, "raman_active": true, "kinetic_energy": "Mo 69%, O 17%"}, {"frequency_cm-1": 237, "symmetry": "B (⊥ b)", "relative_intensity": 5, "raman_active": true, "kinetic_energy": "O 77%, Mo 19%"}, {"frequency_cm-1": 252, "symmetry": "B (⊥ b)", "relative_intensity": 6, "raman_active": true, "kinetic_energy": "O 76%, Mo 20%"}, {"frequency_cm-1": 260, "symmetry": "B (⊥ b)", "relative_intensity": 4, "raman_active": true, "kinetic_energy": "O 79%"}, {"frequency_cm-1": 267, "symmetry": "B (⊥ b)", "relative_intensity": 0, "raman_active": true, "kinetic_energy": "O 76%, Mo 17%"}, {"frequency_cm-1": 292, "symmetry": "B (⊥ b)", "relative_intensity": 0, "raman_active": true, "kinetic_energy": "O 91%"}, {"frequency_cm-1": 300, "symmetry": "B (⊥ b)", "relative_intensity": 2, "raman_active": true, "kinetic_energy": "O 91%"}, {"frequency_cm-1": 316, "symmetry": "A (∥ b)", "relative_intensity": 11, "raman_active": true, "kinetic_energy": "O 80%"}, {"frequency_cm-1": 320, "symmetry": "A (∥ b)", "relative_intensity": 5, "raman_active": true, "kinetic_energy": "O 49%, Al 31%, Mo 19%"}, {"frequency_cm-1": 321, "symmetry": "B (⊥ b)", "relative_intensity": 15, "raman_active": true, "kinetic_energy": "O 80%, Mo 17%"}, {"frequency_cm-1": 331, "symmetry": "B (⊥ b)", "relative_intensity": 0, "raman_active": true, "kinetic_energy": "O 82%"}, {"frequency_cm-1": 332, "symmetry": "A (∥ b)", "relative_intensity": 1, "raman_active": true, "kinetic_energy": "O 98%"}, {"frequency_cm-1": 335, "symmetry": "B (⊥ b)", "relative_intensity": 39, "raman_active": true, "kinetic_energy": "O 64%, Al 21%, Mo 16%"}, {"frequency_cm-1": 342, "symmetry": "B (⊥ b)", "relative_intensity": 19, "raman_active": true, "kinetic_energy": "O 48%, Mo 46%"}, {"frequency_cm-1": 345, "symmetry": "B (⊥ b)", "relative_intensity": 41, "raman_active": true, "kinetic_energy": "O 66%, Mo 33%"}, {"frequency_cm-1": 357, "symmetry": "B (⊥ b)", "relative_intensity": 24, "raman_active": true, "kinetic_energy": "O 68%, Mo 20%"}, {"frequency_cm-1": 361, "symmetry": "B (⊥ b)", "relative_intensity": 1, "raman_active": true, "kinetic_energy": "O 58%, Mo 37%"}, {"frequency_cm-1": 366, "symmetry": "B (⊥ b)", "relative_intensity": 18, "raman_active": true, "kinetic_energy": "O 63%, Mo 33%"}, {"frequency_cm-1": 382, "symmetry": "A (∥ b)", "relative_intensity": 71, "raman_active": true, "kinetic_energy": "O 60%, Mo 21%, Al 19%"}, {"frequency_cm-1": 409, "symmetry": "B (⊥ b)", "relative_intensity": 1, "raman_active": true, "kinetic_energy": "O 76%, Al 16%"}, {"frequency_cm-1": 409, "symmetry": "A (∥ b)", "relative_intensity": 2, "raman_active": true, "kinetic_energy": "O 99%"}, {"frequency_cm-1": 417, "symmetry": "B (⊥ b)", "relative_intensity": 0, "raman_active": true, "kinetic_energy": "O 92%"}, {"frequency_cm-1": 429, "symmetry": "B (⊥ b)", "relative_intensity": 2, "raman_active": true, "kinetic_energy": "O 57%, Al 25%, Mo 15%"}, {"frequency_cm-1": 436, "symmetry": "A (∥ b)", "relative_intensity": 0, "raman_active": true, "kinetic_energy": "O 98%"}, {"frequency_cm-1": 450, "symmetry": "A (∥ b)", "relative_intensity": 21, "raman_active": true, "kinetic_energy": "O 92%"}, {"frequency_cm-1": 461, "symmetry": "B (⊥ b)", "relative_intensity": 11, "raman_active": true, "kinetic_energy": "Al 63%, O 22%", "motion": "stretches Al–O"}, {"frequency_cm-1": 487, "symmetry": "A (∥ b)", "relative_intensity": 24, "raman_active": true, "kinetic_energy": "O 89%", "motion": "stretches Mo–O"}, {"frequency_cm-1": 513, "symmetry": "A (∥ b)", "relative_intensity": 18, "raman_active": true, "kinetic_energy": "O 94%", "motion": "stretches Al–O"}, {"frequency_cm-1": 526, "symmetry": "A (∥ b)", "relative_intensity": 19, "raman_active": true, "kinetic_energy": "O 81%, Al 16%", "motion": "stretches Mo–O"}, {"frequency_cm-1": 563, "symmetry": "A (∥ b)", "relative_intensity": 0, "raman_active": true, "kinetic_energy": "O 100%", "motion": "stretches Mo–O and Al–O"}, {"frequency_cm-1": 579, "symmetry": "A (∥ b)", "relative_intensity": 2, "raman_active": true, "kinetic_energy": "O 99%", "motion": "stretches Mo–O and Al–O"}, {"frequency_cm-1": 594, "symmetry": "B (⊥ b)", "relative_intensity": 11, "raman_active": true, "kinetic_energy": "O 89%", "motion": "stretches Mo–O"}, {"frequency_cm-1": 618, "symmetry": "B (⊥ b)", "relative_intensity": 75, "raman_active": true, "kinetic_energy": "O 92%", "motion": "stretches Mo–O"}, {"frequency_cm-1": 620, "symmetry": "B (⊥ b)", "relative_intensity": 6, "raman_active": true, "kinetic_energy": "O 93%", "motion": "stretches Mo–O"}, {"frequency_cm-1": 628, "symmetry": "B (⊥ b)", "relative_intensity": 100, "raman_active": true, "kinetic_energy": "O 93%", "motion": "stretches Mo–O"}, {"frequency_cm-1": 634, "symmetry": "A (∥ b)", "relative_intensity": 10, "raman_active": true, "kinetic_energy": "O 83%", "motion": "stretches Mo–O"}, {"frequency_cm-1": 684, "symmetry": "A (∥ b)", "relative_intensity": 0, "raman_active": true, "kinetic_energy": "O 97%", "motion": "stretches Mo–O"}, {"frequency_cm-1": 703, "symmetry": "A (∥ b)", "relative_intensity": 0, "raman_active": true, "kinetic_energy": "O 100%", "motion": "stretches Mo–O"}, {"frequency_cm-1": 760, "symmetry": "A (∥ b)", "relative_intensity": 0, "raman_active": true, "kinetic_energy": "O 100%", "motion": "stretches Mo–O"}, {"frequency_cm-1": 774, "symmetry": "A (∥ b)", "relative_intensity": 3, "raman_active": true, "kinetic_energy": "O 100%", "motion": "stretches Mo–O and Al–O"}]}, "ground_state": {"method": "r²SCAN+U", "program": "dft", "energy_above_hull_meV_per_atom": 4, "magnetic_order": "antiferromagnetic"}, "notes_on_the_results": {"notes": ["Those differ slightly, which adds to the error of any difference between the runs, and can by itself fail a check.", "The field's k-mesh was a little too coarse. So HSE06's response is corrected by half of the change that PBEsol+U shows from that mesh to a converged one, since HSE06's electronic permittivity changed by about that share in our tests. Uncorrected, the mean electronic permittivity is 6.28. In our tests HSE06's electronic permittivity was 5% below the measured one in MnO, and 7 to 25% below PBEsol+U's in four oxides.", "The Born charges, as means over directions and each element's atoms, are 2.57 for Sr, 3.80 for Al, 5.31 for Mo and −2.51 for O. A line's dipole needn't follow from the mean Born charges, since their principal values run from 1.66 to 3.51 for Sr, from 1.24 to 10.55 for Mo and from −5.48 to −1.06 for O.", "The remaining notes are on the crystal's structure and ground state.", "The crystal's relaxation began in space group Amm2 with 24 atoms in the primitive cell, and didn't keep that symmetry."]}, "run_times": {"this_property": ["r²SCAN+U finite-difference Γ-point phonons with their ground state (48 atoms, 40 k-points, spin-polarised): 2.8 h on 16 vCPUs (Intel Xeon).", "r²SCAN+U single point with Berry-phase polarisation, 145 runs (48 atoms, 100 k-points, spin-polarised): 2.2 to 10 min each on 16 vCPUs, summing to 14 h.", "HSE06 single point, with its SCF unconverged (48 atoms, 18 k-points, spin-polarised): 7.4 min on 16 vCPUs (Intel Xeon).", "HSE06 single point (48 atoms, 18 k-points, spin-polarised): 91 min on 16 vCPUs (Intel Xeon).", "HSE06 DFPT permittivity and Born charges with their ground state, with its SCF unconverged (48 atoms, 18 k-points, spin-polarised): 5.7 min on 32 vCPUs (Intel Xeon).", "HSE06 DFPT permittivity and Born charges with their ground state (48 atoms, 18 k-points, spin-polarised): 3.6 h on 32 vCPUs (Intel Xeon).", "PBEsol+U single point, 3 runs (48 atoms, spin-polarised): from 29 s (18 k-points) to 88 s (72 k-points) on 16 vCPUs (Intel Xeon), summing to 2.5 min.", "PBEsol+U search for the lowest filling of the orbitals (48 atoms, 6 k-points, spin-polarised, light settings): 8.0 min on 4 vCPUs (Intel Xeon).", "PBEsol+U single point with band energies, 2 runs (48 atoms, 72 k-points, spin-polarised): 3.9 min (bands at 36 k-points) and 6.8 min (bands at 82 k-points) on 16 vCPUs (Intel Xeon).", "PBEsol+U DFPT permittivity and Born charges with their ground state (48 atoms, 18 k-points, spin-polarised): 18 min on 16 vCPUs (Intel Xeon).", "PBEsol+U DFPT permittivity and Born charges with their ground state (48 atoms, 40 k-points, further k-points of its own for the field's response, spin-polarised): 15 min on 16 vCPUs (Intel Xeon).", "Together these used 422 vCPU-hours."]}}